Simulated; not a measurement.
{"formula": "Na3VO4·3H2O", "space_group": "R3", "property": "phonon spectrum", "method": {"name": "harmonic phonons by finite displacements in r²SCAN", "program": "The DFT code for the forces and phonopy 4.13 for the dynamical matrices, with our own scripts for the force constants, their interpolation and the sums", "known_error": "In our tests of r²SCAN on insulators without moments, the highest optical frequency at Γ, without any longitudinal shift, was typically 1.3% from the measured one (91 crystals) and the entropy at 298 K 1.2% (62), with nine in ten within about 6 and 4%, but one soft polar mode was 30% too low. Those tests had phonopy's usual interpolation, and not this one, which hasn't been tested against measurement. It's least sure for the softest sound waves, which it can make too stiff or too soft, and so for the displacements, above all in layers, chains or molecules."}, "notes": ["The force constants are from frozen waves at 4 distinct wavevectors, on a superlattice that is at least 11 Å across.", "The LO–TO splitting is from Born charges and ε∞ found by perturbation theory with r²SCAN.", "The optical frequencies at Γ are without the shift of the longitudinal modes.", "The sums over the modes are given whether or not the crystal survives to each temperature, and leave out anharmonicity and thermal expansion.", "An instability between the calculated wavevectors could be missed, as could a weak one to a uniform strain.", "The Debye temperature is that of a Debye spectrum with the same mean frequency, and can lie far from the usual one, which rests on the sound waves.", "Wavevectors q are in the reciprocal axes of the conventional cell. After ≡ comes the shortest equivalent one.", "The remaining notes are on the crystal's structure and ground state.", "In a chromate or an alkali metal's vanadate, the gap in r²SCAN can be too wide, as four were by 15 to 23% in our tests."], "structure": {"cell": {"a": 8.438, "c": 7.711}, "sites": [["Na", "9b", 0.0188, 0.2317, 0], ["V", "3a", 0, 0, 0.5888], ["O", "3a", 0, 0, 0.8089], ["O", "9b", 0.0831, 0.2171, 0.5048], ["O", "9b", 0.1243, 0.6891, 0.8624], ["H", "9b", 0.0145, 0.6748, 0.1863], ["H", "9b", 0.0371, 0.8336, 0.3049]], "relaxed_in": "r²SCAN", "starting_structure": "a calculated one from the Materials Project"}, "values": {"has_imaginary_modes": false, "highest_frequency_cm-1": 3334, "optical_frequencies_at_gamma_cm-1": [125, 125, 145, 153, 153, 166, 186, 195, 195, 207, 214, 214, 236, 242, 242, 243, 271, 271, 296, 301, 301, 344, 344, 381, 381, 396, 669, 669, 734, 783, 783, 799, 825, 833, 833, 871, 947, 989, 989, 1657, 1700, 1700, 3152, 3155, 3155, 3286, 3286, 3315], "highest_longitudinal_frequency_at_gamma_cm-1": 3334, "frequencies_at_zone_boundary_cm-1": {"q = (1/2, 0, 1/2)": [78, 92, 96, 111, 129, 137, 149, 159, 170, 179, 190, 193, 200, 206, 220, 228, 236, 244, 252, 263, 278, 286, 302, 309, 345, 349, 381, 387, 408, 666, 694, 734, 782, 788, 806, 834, 836, 841, 896, 970, 979, 999, 1660, 1679, 1724, 3154, 3156, 3184, 3287, 3306, 3327], "q = (0, 1/2, 1) ≡ (1/2, 1/2, 0)": [96, 104, 115, 123, 133, 135, 147, 154, 159, 178, 180, 185, 193, 212, 218, 226, 237, 241, 247, 264, 273, 283, 295, 309, 347, 349, 365, 397, 416, 680, 701, 722, 785, 810, 816, 828, 836, 841, 880, 958, 991, 1000, 1639, 1706, 1720, 3148, 3158, 3181, 3292, 3301, 3330], "q = (0, 0, 3/2) ≡ (0, 1, 1/2)": [99, 99, 118, 123, 123, 144, 152, 157, 157, 175, 175, 182, 201, 201, 214, 226, 226, 252, 252, 260, 279, 279, 282, 311, 344, 344, 392, 392, 401, 695, 695, 718, 806, 806, 818, 829, 829, 837, 875, 978, 978, 996, 1662, 1662, 1745, 3154, 3154, 3183, 3296, 3296, 3327]}, "dispersion_cm-1": {"(ζ, 0, 0)": {"ζ = 0": [0, 0, 0, 125, 126, 145, 153, 166, 175, 186, 195, 200, 207, 214, 217, 236, 242, 243, 249, 271, 284, 296, 301, 312, 344, 347, 381, 394, 396, 669, 680, 734, 783, 799, 824, 825, 833, 857, 871, 947, 989, 1007, 1657, 1700, 1705, 3152, 3155, 3164, 3286, 3315, 3334], "ζ = 3/4*": [85, 103, 110, 124, 133, 141, 151, 156, 165, 170, 182, 185, 196, 206, 218, 221, 232, 251, 256, 262, 268, 282, 293, 310, 341, 355, 370, 398, 413, 681, 696, 727, 791, 810, 815, 829, 834, 839, 878, 959, 992, 998, 1638, 1704, 1722, 3148, 3155, 3186, 3293, 3301, 3328], "ζ = 3/2": [96, 104, 115, 123, 133, 135, 147, 154, 159, 178, 180, 185, 193, 212, 218, 226, 237, 241, 247, 264, 273, 283, 295, 309, 347, 349, 365, 397, 416, 680, 701, 722, 785, 810, 816, 828, 836, 841, 880, 958, 991, 1000, 1639, 1706, 1720, 3148, 3158, 3181, 3292, 3301, 3330]}, "(ζ, ζ, 0)": {"ζ = 0": [0, 0, 0, 125, 126, 145, 153, 166, 175, 186, 195, 200, 207, 214, 217, 236, 242, 243, 249, 271, 284, 296, 301, 312, 344, 347, 381, 394, 396, 669, 680, 734, 783, 799, 824, 825, 833, 857, 871, 947, 989, 1007, 1657, 1700, 1705, 3152, 3155, 3164, 3286, 3315, 3334], "ζ = 1/3*": [80, 85, 105, 122, 135, 145, 151, 158, 161, 176, 181, 188, 195, 210, 220, 227, 232, 246, 253, 268, 274, 285, 297, 308, 347, 353, 366, 393, 412, 680, 689, 730, 785, 806, 817, 827, 837, 844, 877, 955, 991, 1002, 1642, 1705, 1716, 3148, 3157, 3177, 3289, 3306, 3332], "ζ = 1/2": [96, 104, 115, 123, 133, 135, 147, 154, 159, 178, 180, 185, 193, 212, 218, 226, 237, 241, 247, 264, 273, 283, 295, 309, 347, 349, 365, 397, 416, 680, 701, 722, 785, 810, 816, 828, 836, 841, 880, 958, 991, 1000, 1639, 1706, 1720, 3148, 3158, 3181, 3292, 3301, 3330]}, "(0, 0, ζ)": {"ζ = 0": [0, 0, 0, 125, 125, 153, 153, 161, 170, 193, 195, 195, 210, 214, 214, 242, 242, 243, 265, 271, 271, 296, 301, 301, 344, 344, 381, 381, 407, 669, 669, 745, 783, 783, 807, 833, 833, 839, 937, 947, 989, 989, 1662, 1700, 1700, 3155, 3155, 3222, 3286, 3286, 3324], "ζ = 3/4*": [87, 91, 108, 118, 121, 144, 154, 156, 162, 173, 183, 193, 200, 209, 212, 229, 245, 246, 253, 256, 263, 291, 299, 304, 342, 352, 367, 403, 416, 671, 700, 729, 793, 795, 806, 832, 836, 838, 890, 965, 986, 996, 1642, 1704, 1717, 3150, 3152, 3201, 3293, 3295, 3324], "ζ = 3/2": [99, 99, 118, 123, 123, 144, 152, 157, 157, 175, 175, 182, 201, 201, 214, 226, 226, 252, 252, 260, 279, 279, 282, 311, 344, 344, 392, 392, 401, 695, 695, 718, 806, 806, 818, 829, 829, 837, 875, 978, 978, 996, 1662, 1662, 1745, 3154, 3154, 3183, 3296, 3296, 3327]}}, "density_of_states": {"bin_width_cm-1": 200, "percent_of_modes": [25, 30, 2, 9, 16, 0, 0, 0, 6, 0, 0, 0, 0, 0, 0, 6, 6]}, "mean_frequency_cm-1": 821, "mean_frequency_by_element_cm-1": {"Na": 191, "V": 411, "O": 402, "H": 1694}, "debye_temperature_of_the_mean_frequency_K": 1575, "widest_gap_cm-1": 1403, "branch_groups": [{"branches": 24, "range_cm-1": [0, 312], "kinetic_energy_percent": {"O": 54, "Na": 37}}, {"branches": 2, "range_cm-1": [338, 356], "kinetic_energy_percent": {"O": 86}}, {"branches": 3, "range_cm-1": [365, 416], "kinetic_energy_percent": {"O": 87}}, {"branches": 2, "range_cm-1": [661, 701], "kinetic_energy_percent": {"H": 88}}, {"branches": 1, "range_cm-1": [718, 745], "kinetic_energy_percent": {"H": 90}}, {"branches": 6, "range_cm-1": [780, 857], "kinetic_energy_percent": {"H": 49, "O": 39, "V": 12}}, {"branches": 1, "range_cm-1": [871, 937], "kinetic_energy_percent": {"O": 49, "H": 29, "V": 22}}, {"branches": 3, "range_cm-1": [947, 1007], "kinetic_energy_percent": {"H": 94}}, {"branches": 3, "range_cm-1": [1637, 1745], "kinetic_energy_percent": {"H": 93}}, {"branches": 3, "range_cm-1": [3148, 3222], "kinetic_energy_percent": {"H": 93}}, {"branches": 2, "range_cm-1": [3285, 3315], "kinetic_energy_percent": {"H": 95}}, {"branches": 1, "range_cm-1": [3324, 3334], "kinetic_energy_percent": {"H": 94}}], "zero_point_energy_meV_per_atom": 152.7, "vibrational_free_energy_meV_per_atom": {"50 K": 153, "100 K": 151, "200 K": 144, "298 K": 131, "600 K": 62, "1000 K": -75}, "vibrational_entropy_J_per_K_mol_atoms": {"50 K": 0.8, "100 K": 3.8, "200 K": 10.3, "298 K": 15.6, "600 K": 27.5, "1000 K": 37.7}, "isochoric_heat_capacity_J_per_K_mol_atoms": {"50 K": 2.2, "100 K": 6.8, "200 K": 11.9, "298 K": 14.7, "600 K": 18.9, "1000 K": 21.2}, "isochoric_specific_heat_at_298_K_J_per_g_K": 1.05, "mean_on_site_force_constant_N_per_m": {"Na": 57, "V": 803, "O": 349, "H": 242}, "rms_displacement_along_one_axis_at_298_K_Å": {"Na": 0.123, "V": 0.084, "O": 0.112, "H": 0.156}, "rms_displacement_along_one_axis_at_0_K_Å": {"Na": 0.067, "V": 0.041, "O": 0.066, "H": 0.13}, "rms_displacement_by_axis_at_298_K_Å": {"Na": {"c": 0.119, "perpendicular to c": 0.124}, "V": {"c": 0.083, "perpendicular to c": 0.085}, "O": {"c": 0.108, "perpendicular to c": 0.114}, "H": {"c": 0.15, "perpendicular to c": 0.158}}}, "ground_state": {"method": "r²SCAN", "program": "dft", "energy_above_hull_meV_per_atom": 0, "magnetic_order": "none"}, "notes_on_the_results": {"notes": ["For the interpolation, each force constant, apart from the dipoles' part, which is summed by Ewald's method, is shared among its pair's periodic images, with weights that fall as the seventh power of their distance, and the shares are then adjusted to meet Born and Huang's conditions of rotational invariance and zero stress. That leaves the modes at the superlattice's own wavevectors as they were calculated.", "The zone's boundary is listed only where a wave doubles the cell. The softest mode there has 41% of its kinetic energy on O, 33% on Na and 26% on V, and moves the atoms mostly perpendicular to c.", "The dispersion's lines are in the reciprocal axes of the conventional cell, and run from Γ up to the wave that doubles the primitive cell. A point with * is interpolated, which is least sure for the lowest branches, and can make a real mode imaginary, or an imaginary one real. At ζ = 0 the longitudinal modes have their shift for that direction."]}, "run_times": {"this_property": ["r²SCAN single point, 35 runs (17 atoms, 4×4×4 k-mesh): 11 to 23 s each on 4 vCPUs, summing to 10 min.", "r²SCAN single point, 119 runs (34 atoms, 32 k-points): 6 to 15 s each on 16 vCPUs, summing to 19 min.", "r²SCAN DFPT permittivity and Born charges with their ground state (17 atoms, 4×4×4 k-mesh, further k-points of its own for the field's response): 10 s on 16 vCPUs (AMD EPYC).", "phonopy, phonon spectrum and thermal properties from given force constants (17 atoms): 10 s on 4 vCPUs (Intel Xeon).", "phonopy, phonon spectrum and thermal properties from given force constants (17 atoms): 31 s on 1 vCPU (Intel Xeon).", "phonopy, phonon density of states from given force constants (17 atoms): 11 s on 1 vCPU (Intel Xeon).", "phonopy, phonon dispersion from given force constants (17 atoms): 1 s on 1 vCPU (Intel Xeon).", "Together these used 5.8 vCPU-hours."]}}